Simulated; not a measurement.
{"formula": "CsInNpBr6", "space_group": "P312", "property": "band gap", "method": {"name": "HSE06, without phonons or spin–orbit coupling", "program": "dft", "known_error": "We have no test on such magnets, and in our tests on four magnetic dioxides of actinides HSE06 missed the measured gap by 0.3 eV on average."}, "notes": ["Whether the gap is direct is judged in the zone of the magnetic cell, which is twice as large as the crystal's primitive cell and folds its bands.", "Spin–orbit coupling, which is left out, splits a partly filled f shell, and may change this gap markedly.", "The remaining notes are on the crystal's structure and ground state.", "A partly filled 5f shell has several states in r²SCAN, and a calculation can end in one that is up to 0.1 eV per atom above the lowest, with another gap and another ranking of the magnetic orders.", "The ground state's moments on neptunium are the spins alone, without the orbital moments that spin–orbit coupling brings. The real moments on neptunium, and their order, may be quite different, or they may vanish.", "r²SCAN puts the filled 5f levels of neptunium too high and the empty ones too low, so the real gap may be much wider than r²SCAN's, as it was by 1.5 to 2 eV in our tests of three dioxides.", "r²SCAN+rVV10 can choose the wrong magnetic order, or give one to a crystal that really has none."], "caution": "Some of these results are doubtful; see the notes after them.", "values": {"band_gap_eV": 1.88, "gap_type": "indirect, but nearly direct", "least_direct_gap_eV": 1.89, "band_gap_with_spin_orbit_eV": null}, "structure": {"cell": {"a": 8.048, "c": 6.816}, "sites": [["Cs", "1a", 0, 0, 0], ["In", "1d", "1/3", "2/3", 0.5], ["Np", "1f", "2/3", "1/3", 0.5], ["Br", "6l", 0.3984, 0.0395, 0.7336]], "relaxed_in": "r²SCAN+rVV10", "starting_structure": "a calculated one from the Alexandria database"}, "ground_state": {"method": "r²SCAN+rVV10", "program": "dft", "energy_above_hull_meV_per_atom": 138, "band_gap_eV": 1.08, "band_gap_with_spin_orbit_eV": 1.02, "magnetic_order": "antiferromagnetic", "kind_of_order_is_decided_in_this_method": false}, "notes_on_the_results": {"notes": ["HSE06's state is the lower of two that were found with the d or f orbitals filled differently, by 7 meV per atom.", "HSE06 with spin–orbit coupling isn't set up here for magnets. The change that the coupling makes in r²SCAN+rVV10 would leave a gap of 1.82 eV, but what it does to this partly filled shell there needn't hold in HSE06.", "The remaining notes are on the crystal's structure and ground state.", "The magnetic order is undecided, since the lowest states are too close to rank with confidence.", "The gap depends on the order: in r²SCAN+rVV10 and on the same k-points, another state, with a net moment of 3.0 μB per formula unit, has a gap that is 0.11 eV narrower."]}, "run_times": {"this_property": ["HSE06 single point with band energies, 2 runs (18 atoms, 12 k-points, bands at 3 k-points, spin-polarised): 5.1 to 7.3 min each on 32 vCPUs (Intel Xeon).", "PBEsol+U single point, 2 runs (18 atoms, 6 k-points, spin-polarised): 18 to 65 s each on 4 vCPUs (Intel Xeon).", "PBEsol+U search for the lowest filling of the orbitals (18 atoms, 6 k-points, spin-polarised, light settings): 3.3 min on 4 vCPUs (Intel Xeon).", "Together these used 6.9 vCPU-hours."]}}